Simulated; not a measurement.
{"film": "amorphous In–Ga oxide (In:Ga = 1:1)", "defect": "one added H", "method": "Plane-wave PAW DFT in VASP 6.6.1, with the potentials In_d, Ga_d_GW, Zn, O and H, at 450 eV, in a periodic amorphous cell of about 72 metal atoms, made self-consistent at the one k-point (¼, ¼, ¼). Each run begins with a rough one in PBEsol, which in a charged cell gives a BRMIX warning, as it starts from neutral atoms. Every run is a single point at a structure that r²SCAN relaxed in our DFT code, in a cell that a learned potential had quenched. A defect's structure is a minimum from a search about one site. It needn't be the lowest there, nor its charge the stable one. The cell has one defect for about 100 O, and a uniform background cancels any charge. Its O are matched to the perfect film's by the least movement, which also names any vacant site, and a distance from the defect is from the nearest of that site and its H. r²SCAN and LAK are meta-GGAs, and HSE06 is a screened hybrid. A shift is a core electron's binding energy, as XPS sees it, less its element's mean in the perfect cell. An initial-state shift has no hole, and is that of the depth of r²SCAN's 1s level, for the metals too. A shift with the hole comes from the cost in total energy of taking an electron from one atom's O 1s, In 3d, Ga 2p or Zn 2p shell and out of the cell, while the valence electrons relax, without spin, and the atoms and the other core electrons are held. That cost less the 1s level's depth is set against its mean over eight O, or two atoms of that metal, drawn at random from the perfect cell, and the difference is added to the initial-state shift. A defect's cell is aligned with the perfect one on the levels of the half of the atoms that lie furthest from the defect. The atoms described are any hydroxyl's O, the nearest metal to any H on metal and, where electrons are trapped, the nearby metal or pair of metals whose spheres gain most s electrons in r²SCAN. Beside an H, those must also match the metals that hold the electrons in our DFT code. If that leaves no O or no metal, the most changed one is added, which is that within 4 Å whose 1s level the defect moves most, up or down. In, Ga and Zn count as bonded to O within 2.65, 2.35 and 2.5 Å, and to H within 2.45, 2.2 and 2.25, and H to O within 1.3.", "film's_making": "The film is modelled by 8 cubic, periodic and stoichiometric cells of 180 atoms, with no surface and no hydrogen of their own. A learned potential cooled each from a melt, at 10 K/ps from 1,900 to 700 K, at no pressure. r²SCAN relaxed the cells to zero pressure, though a cube keeps a shear stress of about 1 GPa, and aged them: it put a vacancy (neutral, and +2) or a proton at each O, or a hydride beside each metal atom, relaxed, undid that and relaxed again, and kept any form that was over 0.04 eV lower with no O–O or metal–metal bond. A wider search can still find lower ones. A sputtered or ALD film isn't made so, and its structure may differ.", "known_errors": "An initial-state shift can have the wrong sign beside a defect: in our first 450 or so defects, r²SCAN's hole added 0.4 to 1.0 eV at a hydroxyl, and took 0.3 to 1.0 eV from a metal with trapped electrons, 0.2 ± 0.1 from a hydride's metal and 0.1 ± 0.2 from an O beside a vacancy. Beside a charged defect that was alone, with no free carriers, the shifts would be roughly 0.2 eV higher for each positive charge and lower for each negative one, which can be 100% of them, and that isn't added. The few drawn atoms leave the zero of the shifts with a hole unsure by about 0.04 eV, or 8% of a shift of 0.5 eV. In five defects' cells, a cutoff of 600 eV or four k-points moved r²SCAN's shifts by at most 0.01 eV, or 2% of their mean size. Between gases, such shifts were within about 5% of those of PySCF with all electrons, though each metal had only two or three gases. No larger cell was tried, and no second code has repeated a film.", "lab_check": "Against hydroxyls' measured O 1s shifts in eight crystalline hydroxides and oxyhydroxides, r²SCAN's were 14% (0.16 eV) off on average, mostly too small, which passes our bar of 25%. LAK's and HSE06's were 12% off. In amorphous InGaZnO₄, ZnGa₂O₄ and ZnAl₂O₄, seven separations of O 1s from a metal's line, less the same in that metal's own oxide, were 92% (0.23 eV) off in r²SCAN, which misses that bar, though the sources themselves scatter by 0.1 to 0.3 eV. The shifts of metal–metal bonds in GaSe and InSe had the right sign and were 33% too small, but are too few for a test. No shift at a vacancy or a hydride was checked.", "series": "XPS shifts: added H atoms in amorphous In–Ga oxide (In:Ga = 1:1)", "cell": {"name": "cell 1, site 140", "atoms_with_no_defect": "In36 Ga36 O108", "side_Å": 13.14, "film's_density_g/cm³": 6.02}, "charge": "+1", "hydrogen_is": "a hydroxyl", "atoms_within_4_Å_of_the_defect_or_described_below,_by_their_numbers_in_this_cell,_xyz_in_Å": "H 180: 0.00 0.00 0.00; O 103: 0.04 0.21 0.98; O 151: 0.39 -0.47 -1.52; Ga 66: 1.50 -1.72 -0.51; Ga 71: -1.71 -0.01 1.60; Ga 37: 0.78 2.20 0.89; O 125: -2.62 0.39 0.03; O 95: 2.06 1.66 -0.42; Ga 47: -1.12 -0.33 -2.60; O 138: 1.41 -2.15 1.32; O 122: -1.00 2.67 0.80; O 173: -2.12 -1.78 1.15; In 19: 1.54 -0.47 2.71; In 16: 1.90 0.68 -2.52; O 162: 3.01 -0.84 -1.07; O 91: -2.00 -1.83 -1.97; O 130: 1.27 1.72 2.60; O 159: 0.04 1.89 -3.08; Ga 44: -3.31 -1.42 -0.41; O 140: -2.54 0.85 -2.62; O 136: 1.15 -3.31 -1.33; O 79: 3.43 -0.26 1.87; O 98: -0.22 -1.20 3.72; O 160: -2.12 0.76 3.25; Ga 52: -3.41 2.04 -0.06", "about_this_form": ["A wider search in r²SCAN has since found a lower form at this site and charge."], "atoms": [{"line": "O 1s of atom 103", "is": "a hydroxyl's O", "neighbours_(and_how_many_O_each_metal_has)": "Ga at 1.88 Å (4 O), Ga at 2.12 Å (5 O), In at 2.39 Å (6 O); H at 0.999 Å", "from_the_defect_Å": 1.0, "in_the_perfect_film": "Ga at 1.90 Å (5 O), Ga at 2.01 Å (5 O), Ga at 2.07 Å (5 O), In at 2.26 Å (6 O)", "moved_from_there_Å": 0.4, "initial-state_shift_in_r²SCAN_eV": 0.73, "of_which_the_change_from_the_perfect_film_eV": 1.0, "shift_with_the_hole_eV": {"r²SCAN": 1.42, "LAK": 1.51, "HSE06": 1.42}}, {"line": "In 3d of atom 19", "is": "the most changed metal within 4 Å", "neighbours": "O at 2.08, 2.15, 2.19, 2.21, 2.24 and 2.39 Å; nearest metal In at 3.18 Å", "from_the_defect_Å": 3.15, "in_the_perfect_film": "O at 2.10, 2.16, 2.16, 2.24, 2.25 and 2.26 Å; nearest metal In at 3.16 Å", "moved_from_there_Å": 0.09, "initial-state_shift_in_r²SCAN_eV": 0.03, "of_which_the_change_from_the_perfect_film_eV": 0.45, "shift_with_the_hole_eV": {"r²SCAN": 0.0, "LAK": 0.03, "HSE06": 0.0}}], "other_atoms_within_4_Å": {"columns": "the atom (and its neighbours), its distance from the defect in Å, its initial-state shift in r²SCAN, and the change in that from the perfect film, in eV", "rows": ["O 151 (InGa2) 1.64 0.30 0.79", "Ga 66 (4 O, was 5 O) 2.34 0.19 0.45", "Ga 71 (4 O, was 5 O) 2.35 0.43 0.38", "Ga 37 (5 O) 2.49 -0.20 0.12", "O 125 (Ga3) 2.65 -0.04 0.20", "O 95 (In3Ga) 2.68 0.01 0.08", "Ga 47 (4 O) 2.85 0.09 0.36", "O 138 (InGa2) 2.89 0.07 0.76", "O 122 (In2Ga, was InGa2) 2.96 -0.38 -0.01", "O 173 (Ga3) 3.00 0.36 0.34", "In 16 (7 O) 3.23 0.08 0.27", "O 162 (In3Ga) 3.30 -0.21 0.46", "O 91 (Ga3) 3.35 -0.07 0.10", "O 130 (In2Ga) 3.37 -0.19 0.28", "O 159 (In4) 3.62 -0.06 0.16", "Ga 44 (6 O) 3.63 0.10 0.18", "O 140 (InGa2) 3.74 -0.01 0.07", "O 136 (InGa2) 3.74 -0.04 0.03", "O 79 (In3) 3.91 -0.37 0.25", "O 98 (InGa2) 3.92 0.10 0.29", "O 160 (InGa2, was In2Ga2) 3.95 0.80 0.33", "Ga 52 (4 O) 3.97 -0.18 -0.08"]}, "initial-state_shifts_in_r²SCAN_of_the_cell's_107_O_other_than_a_hydroxyl's": {"mean_change_from_the_perfect_film_of_the_15_within_4_Å_eV": 0.27, "greatest_eV": {"here": 1.02, "at_the_same_sites_in_the_perfect_film": 0.97}, "number_over_+0.8_eV": {"here": 3, "at_the_same_sites_in_the_perfect_film": 2}}, "rough_addition_to_the_shifts_beside_the_defect_if_it_were_alone,_with_no_background_or_free_carriers,_as_a_point_charge_in_the_film's_calculated_static_permittivity_eV": 0.2, "mean_seconds_for_one_hole_on_16_vCPUs,_with_the_last_two_starting_from_r²SCAN's_orbitals": {"the start in PBEsol": 282, "r²SCAN": 496, "LAK": 692, "HSE06": 3167}, "run_times": ["r²SCAN ground state, with core levels and field gradients, in VASP, 2 runs (180 to 181 atoms): 577 to 832 s each on 16 vCPUs (AMD EPYC, Intel Xeon).", "single points with a core hole in r²SCAN, then LAK, then HSE06, in VASP, 2 runs (181 atoms): 4,620 to 4,654 s each on 16 vCPUs (AMD EPYC, Intel Xeon).", "LAK ground state, with core levels and field gradients, in VASP (181 atoms): 916 s on 16 vCPUs (AMD EPYC).", "HSE06 ground state, with core levels and field gradients, in VASP (181 atoms): 3,029 s on 16 vCPUs (Intel Xeon)."]}